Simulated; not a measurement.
{"formula": "BaPt2Ga", "space_group": "R-3m", "property": "orbital make-up of the electronic states", "method": {"name": "r²SCAN, with Löwdin's projections of the states", "program": "our DFT code", "known_error": "In our tests on 61 crystals, our DFT code and VASP agreed within 0.05 eV on a centre and 1 point on a share nine times in ten, but another choice of orbitals often changes a share by 10 to 60% of itself, and typically moves a centre by 0.1 eV, or by 0.3 for an early metal's d and 0.7 for a metal's p."}, "notes": ["Our DFT code projects the states on free atoms' orbitals, made orthogonal by Löwdin's method, and our own script averages over energy, so counts and shares are approximate.", "A shell's centre is the mean energy of the middle 80% of its filled states, over all its element's atoms, and its marks are the means around their 10% and 90% points. Its count includes its share of the bonds, so a formally empty shell has one too.", "Energies are from the Fermi level, and states are counted down to −12 eV, or −17 for Ba 5p, Ga 4s and Ga 4p. A shell may have gaps between its marks, so its centre is a mean and needn't be a level. Weight in a distant band can pull a mark far out, and the centre too.", "Densities of states are of both spins, and are converged to about 5%, except beside narrow peaks and in dips. Those at the Fermi level are averaged over about 0.1 eV, so beside a steep edge they take in its tail.", "The rest of the states lies in shells that aren't named, such as most elements' outer s, or in no orbital, as between the atoms. Most metals' empty p shells aren't projected on, so their neighbours' counts and shares take in part of that weight.", "The empty d shell of Ba is projected on for the shares, and not for the counts.", "The d shell of Ba is wide enough to take in part of the neighbours' states, so its weight at the Fermi level can be too high.", "These states are calculated without spin–orbit coupling, which would split Ba 5p and Pt 5d."], "structure": {"cell": {"a": 4.41, "c": 16.892}, "sites": [["Ba", "3a", 0, 0, 0], ["Pt", "6c", 0, 0, 0.1966], ["Ga", "3b", 0, 0, 0.5]], "relaxed_in": "r²SCAN", "starting_structure": "a calculated one from the Alexandria database"}, "values": {"filled_shells": {"Ba 5p": {"electrons_per_atom": 6.0, "centre_eV": -13.53, "lower_mark_eV": -13.7, "upper_mark_eV": -13.1}, "Pt 5d": {"electrons_per_atom": 9.2, "centre_eV": -3.07, "lower_mark_eV": -5.0, "upper_mark_eV": -1.5}, "Ga 4s": {"electrons_per_atom": 1.3, "centre_eV": -6.92, "lower_mark_eV": -8.7, "upper_mark_eV": -1.7}, "Ga 4p": {"electrons_per_atom": 2.4, "centre_eV": -3.45, "lower_mark_eV": -6.6, "upper_mark_eV": -0.6}}, "states_at_the_fermi_level_per_eV_per_atom": 0.44, "mean_states_per_eV_per_atom_in_ranges_from_the_fermi_level": {"−1.5 to 0 eV": 0.57, "−0.3 to 0 eV": 0.39, "0 to 0.3 eV": 0.41, "0 to 1.5 eV": 0.43}, "shares_at_the_fermi_level_percent": {"Pt 5d": 28, "Ga 4p": 25, "Ba 5d": 22, "Ga 4s": 4, "the rest": 21}, "states_at_the_fermi_level_per_eV_per_atom_of_its_element": {"Ba 5d": 0.38, "Pt 5d": 0.25, "Ga 4s": 0.073, "Ga 4p": 0.43}}, "ground_state": {"method": "r²SCAN", "program": "our DFT code", "energy_above_hull_meV_per_atom": 57, "magnetic_order": "none"}, "notes_on_the_results": {"notes": ["Within 1.5 eV of the Fermi level the density of states, per eV and atom and averaged over about 0.1 eV, is highest (2.68) at the lower end of that range. Within 1.5 eV of the Fermi level it is lowest (0.23) at −0.40 eV."]}, "run_times": {"this_property": ["Our DFT code, r²SCAN single point with density of states, 2 runs (4 atoms, 10×10×10 k-mesh, 18×18×18 k-mesh for the density of states): 10 to 14 s each on 16 vCPUs.", "Of these, the runs added for the analysis of the shells (methods run: r²SCAN) used 2.7 vCPU-minutes.", "Of these, the runs added for the analysis of the Fermi level (methods run: r²SCAN) used 3.7 vCPU-minutes.", "A calculation may also rest on runs that weren't added for it."]}}